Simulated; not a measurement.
{"material": "amorphous Ge₂Sc₂O₇ on Si", "family": "amorphous insulators on silicon, germanium and other cubic channels", "design": {"channel": "Si", "host": "Sc", "guest": "Ge", "share": 0.5, "nitrogen": 0}, "what": "one cell of amorphous Ge₂Sc₂O₇", "formula": "Sc20Ge20O70", "method": "Quenched from the melt with the learned potential PET-MAD, which also gave the vibrations, and relaxed with its cell in r²SCAN (our DFT code). The gap with vibrations is from one snapshot, so its difference from the gap at rest is noisy. A gap is at Γ. It passes over one filled level for every 20 anions, and up to as many empty ones that are spread over fewer than ten atoms. The optical permittivity is from r²SCAN in VASP.", "check_against_measurements": {"summary": "This method failed its check, against internal photoemission from one group on 12 channels and photoemission from seven groups on silicon. Between channels, a change in the insulator's conduction edge over the channel's valence edge was 0.68 eV off (root mean square), where 0.5 was allowed and predicting no change gives 0.70. A change of insulator was 0.69 eV off for electrons, against 0.64, and 0.87 for holes, against 0.92. Without silica, both were about twice as far off as predicting no change. Against internal photoemission, the conduction edges of insulators other than silica lay 0.5 eV too low on silicon, on average, and 0.5 eV too high on germanium. Barriers for holes were 0.7 eV too high on average, and Al₂O₃'s and HfO₂'s on silicon 0.9 to 2.3 eV too high. Nine of the alloy channels weren't compared, SiGe among them. The channel's gap, which the barrier for electrons subtracts, is unchecked, as are the density, the permittivity and the bonds.", "properties": {}}, "caveats": ["By our own rule, a cell is partly crystallised if its cations' strongest Bragg peak is over half a perfect crystal's. Glassy ones have 0.15 to 0.4 of it, and some lie between.", "The hybrid's gaps of these glasses can miss those of real films by about 2 eV either way. Silica's is 9.9 eV against a measured 8.9 (Afanas'ev and Stesmans, 2000)."], "quench_ps": 14.4, "partly_crystallised": false, "density_g_cm3": 3.665, "optical_permittivity_zz": 3.204, "gap_ev": {"r2scan": 4.037, "hse06": 5.163, "dielectric_dependent_pbe0": 6.54, "dielectric_dependent_pbe0_with_vibrations": 6.3}, "cations": {"Ge": {"anions_around": 4.25, "median_bond_angstrom": 1.767}, "Sc": {"anions_around": 5.85, "median_bond_angstrom": 2.114}}, "largest_force_left_ev_angstrom": 0.049, "structure_from_learned_potential": {"lattice_angstrom": [[11.62, 0.0, 0.0], [0.0, 11.62, 0.0], [0.0, 0.0, 11.62]], "sites_fractional": [["O", 0.7095, 0.8674, 0.7431], ["O", 0.811, 0.4633, 0.3231], ["O", 0.4866, 0.8476, 0.8321], ["O", 0.3399, 0.5573, 0.6087], ["O", 0.8897, 0.0355, 0.1701], ["Ge", 0.2908, 0.2712, 0.4529], ["O", 0.1002, 0.121, 0.1744], ["O", 0.8192, 0.5762, 0.1013], ["O", 0.2759, 0.1883, 0.027], ["Sc", 0.0022, 0.066, 0.3173], ["O", 0.8783, 0.9506, 0.4266], ["Ge", 0.4254, 0.1818, 0.0864], ["O", 0.6183, 0.3683, 0.2568], ["O", 0.963, 0.2289, 0.3633], ["Ge", 0.102, 0.4247, 0.9905], ["O", 0.4253, 0.5551, 0.9224], ["Ge", 0.9182, 0.3513, 0.2935], ["Sc", 0.5114, 0.3105, 0.6595], ["Ge", 0.7949, 0.8371, 0.3699], ["Sc", 0.2171, 0.2459, 0.2033], ["Ge", 0.6583, 0.5331, 0.6316], ["O", 0.3337, 0.1617, 0.8114], ["O", 0.0832, 0.013, 0.4914], ["Ge", 0.0283, 0.0012, 0.8096], ["O", 0.1692, 0.3917, 0.1245], ["O", 0.0913, 0.6625, 0.2274], ["O", 0.3431, 0.5545, 0.1678], ["O", 0.0025, 0.3169, 0.9696], ["O", 0.6928, 0.8311, 0.4812], ["O", 0.9135, 0.802, 0.6047], ["O", 0.0648, 0.8936, 0.2975], ["Ge", 0.1698, 0.0838, 0.5963], ["O", 0.5944, 0.2753, 0.8112], ["O", 0.4919, 0.1289, 0.6338], ["O", 0.3225, 0.9116, 0.3616], ["O", 0.2154, 0.4008, 0.8881], ["Sc", 0.7261, 0.4241, 0.1322], ["Sc", 0.3198, 0.861, 0.5179], ["Sc", 0.4627, 0.4237, 0.2191], ["O", 0.565, 0.6958, 0.6709], ["Sc", 0.1921, 0.0252, 0.0359], ["O", 0.39, 0.3767, 0.774], ["O", 0.2775, 0.1451, 0.3619], ["O", 0.3255, 0.9622, 0.929], ["O", 0.5006, 0.8983, 0.566], ["Sc", 0.4312, 0.0356, 0.7764], ["O", 0.0197, 0.464, 0.2842], ["Ge", 0.909, 0.6654, 0.6741], ["Sc", 0.1582, 0.6063, 0.5749], ["O", 0.4356, 0.7192, 0.4653], ["O", 0.9917, 0.5872, 0.5781], ["O", 0.5959, 0.0597, 0.8546], ["O", 0.2342, 0.3608, 0.3431], ["Sc", 0.0299, 0.8424, 0.4682], ["Ge", 0.3797, 0.0396, 0.3156], ["O", 0.1659, 0.8533, 0.0699], ["Sc", 0.8068, 0.9434, 0.6097], ["Sc", 0.9345, 0.1828, 0.0449], ["Ge", 0.322, 0.2895, 0.8859], ["O", 0.9343, 0.7854, 0.1221], ["O", 0.7865, 0.1401, 0.9546], ["O", 0.8927, 0.7239, 0.3671], ["Sc", 0.1876, 0.5156, 0.2545], ["Sc", 0.8231, 0.6875, 0.9683], ["O", 0.6996, 0.0581, 0.5515], ["Sc", 0.1094, 0.7034, 0.869], ["O", 0.3712, 0.0482, 0.1644], ["O", 0.0946, 0.1037, 0.7236], ["O", 0.5665, 0.1426, 0.0591], ["Sc", 0.6515, 0.4514, 0.4005], ["Ge", 0.4369, 0.6092, 0.0618], ["O", 0.0857, 0.8659, 0.8133], ["O", 0.6567, 0.3931, 0.5606], ["Ge", 0.0813, 0.8037, 0.1793], ["O", 0.3961, 0.268, 0.2075], ["O", 0.9288, 0.6853, 0.8256], ["O", 0.6772, 0.3454, 0.9926], ["Ge", 0.6428, 0.1978, 0.9343], ["Ge", 0.8327, 0.9048, 0.1307], ["Sc", 0.3161, 0.5403, 0.7861], ["Ge", 0.3814, 0.5732, 0.4643], ["Ge", 0.6104, 0.7673, 0.7965], ["Ge", 0.5551, 0.0423, 0.5289], ["O", 0.157, 0.5944, 0.7451], ["O", 0.4363, 0.3178, 0.9883], ["O", 0.5124, 0.0671, 0.3846], ["O", 0.5587, 0.5244, 0.1001], ["Ge", 0.3712, 0.8198, 0.9331], ["O", 0.4166, 0.3201, 0.5104], ["O", 0.6661, 0.677, 0.9002], ["Sc", 0.9189, 0.6035, 0.2434], ["O", 0.1712, 0.7735, 0.5371], ["O", 0.8841, 0.0087, 0.7563], ["O", 0.0747, 0.5716, 0.9864], ["O", 0.4769, 0.5012, 0.3756], ["Ge", 0.5705, 0.7542, 0.5297], ["O", 0.194, 0.2293, 0.5606], ["O", 0.2918, 0.9965, 0.6235], ["O", 0.7317, 0.8585, 0.2354], ["O", 0.0381, 0.0582, 0.9517], ["Sc", 0.7497, 0.9902, 0.8685], ["O", 0.7811, 0.588, 0.6932], ["O", 0.5631, 0.4861, 0.7339], ["Sc", 0.551, 0.428, 0.8982], ["O", 0.2418, 0.5816, 0.4103], ["O", 0.7783, 0.8715, 0.9943], ["O", 0.8617, 0.3064, 0.1602], ["O", 0.6401, 0.6096, 0.495], ["O", 0.435, 0.7601, 0.0582], ["O", 0.2852, 0.7174, 0.8682]]}, "structure_after_r2scan": {"lattice_angstrom": [[11.869, -0.036, -0.061], [-0.036, 11.523, 0.162], [-0.061, 0.162, 11.504]], "sites_fractional": [["O", 0.7008, 0.8823, 0.7384], ["O", 0.8135, 0.4588, 0.3208], ["O", 0.4757, 0.8426, 0.8189], ["O", 0.3433, 0.5703, 0.6142], ["O", 0.8976, 0.037, 0.1687], ["Ge", 0.2809, 0.2708, 0.4609], ["O", 0.1113, 0.1109, 0.1816], ["O", 0.8192, 0.5802, 0.099], ["O", 0.2778, 0.1912, 0.0235], ["Sc", 0.0063, 0.0599, 0.3226], ["O", 0.8794, 0.9501, 0.4238], ["Ge", 0.4237, 0.1858, 0.0911], ["O", 0.6192, 0.3687, 0.2554], ["O", 0.9646, 0.2238, 0.3607], ["Ge", 0.1034, 0.4203, 0.99], ["O", 0.4325, 0.5671, 0.9182], ["Ge", 0.9198, 0.3489, 0.2906], ["Sc", 0.5037, 0.314, 0.6631], ["Ge", 0.797, 0.8374, 0.3653], ["Sc", 0.2191, 0.2406, 0.2084], ["Ge", 0.6595, 0.5324, 0.6272], ["O", 0.345, 0.1729, 0.8066], ["O", 0.0765, 0.0035, 0.5047], ["Ge", 0.0211, 0.9978, 0.8173], ["O", 0.1682, 0.3867, 0.126], ["O", 0.0942, 0.661, 0.2351], ["O", 0.3441, 0.5506, 0.1629], ["O", 0.0056, 0.3131, 0.9652], ["O", 0.6888, 0.8381, 0.4671], ["O", 0.8973, 0.8021, 0.6069], ["O", 0.0646, 0.888, 0.3086], ["Ge", 0.169, 0.0718, 0.6038], ["O", 0.5866, 0.2758, 0.8147], ["O", 0.4919, 0.1304, 0.628], ["O", 0.3237, 0.9099, 0.3653], ["O", 0.2176, 0.4032, 0.8907], ["Sc", 0.7269, 0.4262, 0.132], ["Sc", 0.3249, 0.8536, 0.5224], ["Sc", 0.4661, 0.4243, 0.218], ["O", 0.5854, 0.6973, 0.6632], ["Sc", 0.1912, 0.0276, 0.0387], ["O", 0.3932, 0.3882, 0.7815], ["O", 0.281, 0.1429, 0.3728], ["O", 0.3233, 0.9643, 0.9245], ["O", 0.5037, 0.8969, 0.5599], ["Sc", 0.4301, 0.0389, 0.7766], ["O", 0.0187, 0.463, 0.2787], ["Ge", 0.9043, 0.6596, 0.6677], ["Sc", 0.1633, 0.6028, 0.5703], ["O", 0.4394, 0.7144, 0.461], ["O", 0.9989, 0.6125, 0.5647], ["O", 0.5911, 0.0581, 0.8612], ["O", 0.2212, 0.3539, 0.3454], ["Sc", 0.0254, 0.8275, 0.4779], ["Ge", 0.3794, 0.0404, 0.3205], ["O", 0.1762, 0.8597, 0.0851], ["Sc", 0.8079, 0.9528, 0.6039], ["Sc", 0.9271, 0.1834, 0.0414], ["Ge", 0.3238, 0.2935, 0.89], ["O", 0.9455, 0.7871, 0.1229], ["O", 0.7797, 0.1444, 0.9549], ["O", 0.8899, 0.7213, 0.3673], ["Sc", 0.1874, 0.5117, 0.2529], ["Sc", 0.8226, 0.6902, 0.9616], ["O", 0.6976, 0.0638, 0.5464], ["Sc", 0.1029, 0.6931, 0.8651], ["O", 0.3656, 0.053, 0.1682], ["O", 0.1064, 0.0921, 0.7375], ["O", 0.5609, 0.1439, 0.0654], ["Sc", 0.6546, 0.4515, 0.398], ["Ge", 0.4389, 0.6135, 0.0612], ["O", 0.0688, 0.8584, 0.825], ["O", 0.6443, 0.3902, 0.5588], ["Ge", 0.0873, 0.8048, 0.188], ["O", 0.3942, 0.2692, 0.2137], ["O", 0.9248, 0.6706, 0.8203], ["O", 0.6724, 0.3472, 0.9947], ["Ge", 0.6362, 0.1979, 0.9396], ["Ge", 0.8457, 0.9051, 0.125], ["Sc", 0.3144, 0.5467, 0.7898], ["Ge", 0.3862, 0.5649, 0.4676], ["Ge", 0.6063, 0.7761, 0.7902], ["Ge", 0.556, 0.0436, 0.5261], ["O", 0.1556, 0.5889, 0.7422], ["O", 0.4355, 0.3244, 0.9953], ["O", 0.5122, 0.0727, 0.3808], ["O", 0.5602, 0.5317, 0.1015], ["Ge", 0.3656, 0.8208, 0.929], ["O", 0.3926, 0.3407, 0.5238], ["O", 0.6693, 0.6851, 0.8933], ["Sc", 0.9213, 0.6054, 0.2411], ["O", 0.1757, 0.7715, 0.5359], ["O", 0.8836, 0.0148, 0.755], ["O", 0.0728, 0.5673, 0.9895], ["O", 0.4807, 0.498, 0.376], ["Ge", 0.5735, 0.7548, 0.5183], ["O", 0.1868, 0.22, 0.5658], ["O", 0.2939, 0.9901, 0.6265], ["O", 0.7419, 0.8581, 0.225], ["O", 0.0313, 0.0542, 0.9592], ["Sc", 0.7467, 0.9972, 0.8638], ["O", 0.7951, 0.5579, 0.6746], ["O", 0.5667, 0.4888, 0.7326], ["Sc", 0.5484, 0.4327, 0.898], ["O", 0.2494, 0.5707, 0.4105], ["O", 0.793, 0.8752, 0.9864], ["O", 0.8618, 0.3069, 0.1559], ["O", 0.6452, 0.6111, 0.4868], ["O", 0.4348, 0.7656, 0.0555], ["O", 0.2751, 0.7173, 0.8739]]}, "run_times": ["r²SCAN and HSE06 on the channel's crystal in our DFT code (8 atoms): 26 s on 16 vCPUs (Intel Xeon).", "melt, quench and vibrations of the glass with PET-MAD, 6 runs (110 atoms): 2,510 to 2,590 s each on 4 vCPUs (AMD EPYC).", "r²SCAN relaxation of the glass in our DFT code, 6 runs (110 atoms): 174 to 908 s each on 16 vCPUs (AMD EPYC, Intel Xeon).", "levels of the glass in our DFT code, once with HSE06 and twice with dielectric-dependent PBE0, 6 runs (110 atoms): 329 to 1,428 s each on 16 vCPUs (AMD EPYC).", "melt and quench of the insulator on the channel with PET-MAD, 10 runs (225 atoms): 663 to 1,598 s each on 16 vCPUs (AMD EPYC, Intel Xeon).", "r²SCAN relaxation of the stack in our DFT code, 10 runs (225 atoms): 135 to 292 s each on 16 vCPUs (AMD EPYC, Intel Xeon)."]}